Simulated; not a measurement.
{"material": "amorphous La₀.₈Dy₀.₂O₁.₅ on 4H-SiC", "family": "amorphous insulators on GaN and silicon carbide", "design": {"channel": "4H-SiC", "host": "La", "guest": "Dy", "share": 0.2, "nitrogen": 0}, "what": "one cell of amorphous La₀.₈Dy₀.₂O₁.₅", "formula": "Dy7La29O54", "method": "Quenched from the melt with the learned potential PET-MAD, which also gave the vibrations, and relaxed with its cell in r²SCAN (our DFT code). The gap with vibrations is from one snapshot, so its difference from the gap at rest is noisy. A gap is at Γ. It passes over one filled level for every 20 anions, and up to as many empty ones that are spread over fewer than ten atoms. The optical permittivity is from r²SCAN in VASP.", "check_against_measurements": {"summary": "Barriers for holes were compared with 18 photoemission values from three groups, mostly of simple oxides on GaN. A change of insulator within one group's values was 0.63 eV off, against 1.03 eV for predicting no change, but among the metal oxides alone it was hardly better than predicting no change. Barriers for electrons failed the same check (1.6 eV off, no better than no change), and oxynitrides, the interface's own dipole and the other properties are unchecked.", "properties": {"barrier for holes": {"bar": "missed, with an error in a change of 0.63 eV, where 0.5 was allowed and predicting no change gives 1.03", "least_change_taken_as_resolved": "0.65 eV"}}, "failed": {"barrier for electrons": "an error in a change of 1.63 eV, against a bar of 0.50 and 1.60 for predicting no change"}}, "known_limit": "Against 12 measured cases on GaN and SiC, ten of this method's conduction edges were within about 0.8 eV, as often high as low. MgO's was about 3 eV too low, and that of an oxide of Al and Ti 1.5 eV too high. So a change in the barrier for electrons between insulators was no better than predicting none. Where our DFT code holds a lanthanide's 4f shell in the core, it uses pslibrary's PAW files with an added f projector. That projector was set by agreement with VASP, so a repeat in VASP isn't wholly independent.", "caveats": ["The learned potential treated Dy as Y. DFT has Dy with its 4f shell in the core, so the edges leave out any 4f levels.", "By our own rule, a cell is partly crystallised if its cations' strongest Bragg peak is over half a perfect crystal's. Glassy ones have 0.15 to 0.4 of it, and some lie between.", "The hybrid's gaps of these glasses can miss those of real films by about 2 eV either way. Silica's is 9.9 eV against a measured 8.9 (Afanas'ev and Stesmans, 2000), and MgO's barriers on GaN are 2.3 eV for holes and 0.1 for electrons, against a measured 1.2 and 2.8 (Supardan and colleagues, 2019)."], "quench_ps": 13.8, "partly_crystallised": false, "density_g_cm3": 6.448, "optical_permittivity_zz": 4.308, "gap_ev": {"r2scan": 3.688, "hse06": 4.612, "dielectric_dependent_pbe0": 5.2, "dielectric_dependent_pbe0_with_vibrations": 4.943}, "cations": {"Dy": {"anions_around": 5.571, "median_bond_angstrom": 2.25}, "La": {"anions_around": 6.345, "median_bond_angstrom": 2.467}}, "largest_force_left_ev_angstrom": 0.045, "structure_from_learned_potential": {"lattice_angstrom": [[11.561, 0.0, 0.0], [0.0, 11.561, 0.0], [0.0, 0.0, 11.561]], "sites_fractional": [["O", 0.5842, 0.3319, 0.3084], ["O", 0.5056, 0.0007, 0.8969], ["La", 0.089, 0.1184, 0.9017], ["La", 0.2758, 0.5744, 0.0359], ["O", 0.7305, 0.8186, 0.8322], ["La", 0.2241, 0.2431, 0.4936], ["La", 0.537, 0.178, 0.4504], ["La", 0.3874, 0.0799, 0.7218], ["O", 0.0682, 0.5091, 0.1631], ["O", 0.3369, 0.6416, 0.2124], ["O", 0.7033, 0.0307, 0.1011], ["La", 0.0719, 0.9073, 0.6754], ["O", 0.6039, 0.7689, 0.0584], ["Dy", 0.832, 0.3681, 0.8122], ["La", 0.8415, 0.2375, 0.5052], ["La", 0.3141, 0.6747, 0.7298], ["O", 0.5029, 0.7436, 0.7159], ["O", 0.8747, 0.7186, 0.0359], ["O", 0.9385, 0.9786, 0.8067], ["La", 0.5338, 0.7676, 0.5169], ["La", 0.0171, 0.7049, 0.1907], ["O", 0.2201, 0.2061, 0.6927], ["O", 0.8362, 0.5885, 0.5014], ["O", 0.9748, 0.738, 0.6305], ["O", 0.1222, 0.5004, 0.9203], ["O", 0.6156, 0.5406, 0.1832], ["O", 0.917, 0.9772, 0.5393], ["O", 0.1316, 0.7153, 0.0381], ["O", 0.4973, 0.8949, 0.2818], ["Dy", 0.0344, 0.424, 0.328], ["O", 0.3632, 0.7452, 0.9312], ["O", 0.0605, 0.1868, 0.109], ["O", 0.4624, 0.6159, 0.396], ["O", 0.2741, 0.999, 0.11], ["La", 0.5319, 0.4148, 0.6636], ["La", 0.05, 0.0067, 0.2179], ["O", 0.1499, 0.7643, 0.8004], ["O", 0.5803, 0.0483, 0.622], ["O", 0.7866, 0.2051, 0.7169], ["La", 0.6922, 0.5091, 0.3927], ["La", 0.3133, 0.9648, 0.362], ["O", 0.1495, 0.8346, 0.3098], ["O", 0.319, 0.7974, 0.5296], ["La", 0.7073, 0.9377, 0.2808], ["La", 0.0004, 0.6484, 0.8785], ["La", 0.8402, 0.9034, 0.9862], ["O", 0.1716, 0.1111, 0.3397], ["O", 0.2172, 0.363, 0.3237], ["La", 0.4758, 0.0262, 0.1063], ["Dy", 0.5395, 0.8175, 0.8845], ["La", 0.7065, 0.589, 0.0151], ["O", 0.3578, 0.3984, 0.1107], ["La", 0.2488, 0.6665, 0.4007], ["La", 0.4182, 0.4354, 0.3008], ["Dy", 0.2168, 0.8678, 0.9665], ["O", 0.7858, 0.2743, 0.9861], ["O", 0.9206, 0.516, 0.7316], ["La", 0.7105, 0.2496, 0.1836], ["O", 0.6703, 0.4878, 0.8118], ["Dy", 0.5224, 0.7066, 0.2239], ["La", 0.1792, 0.3847, 0.768], ["O", 0.5036, 0.2462, 0.7904], ["La", 0.2534, 0.221, 0.1685], ["Dy", 0.0124, 0.5491, 0.5744], ["La", 0.7652, 0.9817, 0.6717], ["La", 0.7492, 0.646, 0.6919], ["O", 0.2194, 0.9877, 0.8138], ["O", 0.2575, 0.2397, 0.946], ["O", 0.871, 0.4999, 0.9615], ["La", 0.6551, 0.1526, 0.8853], ["O", 0.68, 0.3395, 0.5307], ["La", 0.992, 0.3718, 0.0411], ["O", 0.7259, 0.8145, 0.5706], ["O", 0.7263, 0.1243, 0.3622], ["O", 0.018, 0.3553, 0.5117], ["O", 0.4176, 0.1356, 0.2717], ["Dy", 0.4184, 0.3269, 0.9444], ["O", 0.2007, 0.5454, 0.6143], ["O", 0.8549, 0.3574, 0.3021], ["O", 0.3528, 0.0821, 0.5176], ["O", 0.6076, 0.5774, 0.5739], ["O", 0.4126, 0.3342, 0.504], ["O", 0.3654, 0.4748, 0.8258], ["O", 0.8942, 0.8778, 0.2498], ["La", 0.8823, 0.7824, 0.4522], ["O", 0.048, 0.6055, 0.3876], ["O", 0.0115, 0.296, 0.8515], ["O", 0.5417, 0.2143, 0.0413], ["O", 0.0372, 0.9464, 0.0273], ["O", 0.6822, 0.7392, 0.3441]]}, "structure_after_r2scan": {"lattice_angstrom": [[11.363, -0.146, 0.293], [-0.146, 11.809, 0.111], [0.293, 0.111, 11.583]], "sites_fractional": [["O", 0.5784, 0.3415, 0.3107], ["O", 0.5262, 0.9891, 0.8822], ["La", 0.0914, 0.1288, 0.8972], ["La", 0.2664, 0.5735, 0.0477], ["O", 0.735, 0.7878, 0.8391], ["La", 0.2135, 0.2341, 0.496], ["La", 0.5342, 0.1833, 0.4515], ["La", 0.3893, 0.0867, 0.7237], ["O", 0.0789, 0.5016, 0.1453], ["O", 0.3313, 0.6397, 0.2179], ["O", 0.7007, 0.0238, 0.1098], ["La", 0.0817, 0.9161, 0.6748], ["O", 0.59, 0.769, 0.0574], ["Dy", 0.8349, 0.3804, 0.8204], ["La", 0.8351, 0.2281, 0.5228], ["La", 0.2989, 0.6696, 0.7382], ["O", 0.5047, 0.7261, 0.718], ["O", 0.8672, 0.715, 0.0504], ["O", 0.9261, 0.9782, 0.8089], ["La", 0.532, 0.758, 0.5172], ["La", 0.0081, 0.698, 0.1988], ["O", 0.1932, 0.1977, 0.6967], ["O", 0.8423, 0.6019, 0.5001], ["O", 0.031, 0.7439, 0.5845], ["O", 0.1594, 0.5462, 0.8755], ["O", 0.6129, 0.5503, 0.1924], ["O", 0.9192, 0.977, 0.5489], ["O", 0.1241, 0.7201, 0.0467], ["O", 0.4935, 0.8894, 0.2865], ["Dy", 0.0434, 0.4157, 0.3187], ["O", 0.3542, 0.7451, 0.9294], ["O", 0.0725, 0.1883, 0.11], ["O", 0.4448, 0.6206, 0.4045], ["O", 0.2729, 0.9935, 0.1127], ["La", 0.5261, 0.4117, 0.6584], ["La", 0.0596, 0.0033, 0.2134], ["O", 0.1373, 0.7825, 0.8049], ["O", 0.5947, 0.0624, 0.6143], ["O", 0.796, 0.2189, 0.7228], ["La", 0.7036, 0.5108, 0.3872], ["La", 0.3134, 0.965, 0.371], ["O", 0.1342, 0.8341, 0.3201], ["O", 0.3194, 0.8081, 0.5369], ["La", 0.706, 0.9404, 0.2954], ["La", 0.9983, 0.649, 0.8866], ["La", 0.8368, 0.8978, 0.9942], ["O", 0.1748, 0.1063, 0.3427], ["O", 0.2222, 0.3489, 0.3188], ["La", 0.4811, 0.0085, 0.1024], ["Dy", 0.5362, 0.8071, 0.881], ["La", 0.7017, 0.5934, 0.0169], ["O", 0.3699, 0.4032, 0.1082], ["La", 0.2389, 0.6786, 0.4154], ["La", 0.4128, 0.4459, 0.3038], ["Dy", 0.2123, 0.8708, 0.9664], ["O", 0.7777, 0.2738, 0.9899], ["O", 0.9156, 0.5329, 0.7324], ["La", 0.6878, 0.2416, 0.1831], ["O", 0.6656, 0.4819, 0.8196], ["Dy", 0.5185, 0.7094, 0.2301], ["La", 0.1884, 0.386, 0.7649], ["O", 0.5073, 0.2429, 0.7866], ["La", 0.2703, 0.2172, 0.1636], ["Dy", 0.0114, 0.5469, 0.5672], ["La", 0.7597, 0.9677, 0.6808], ["La", 0.7362, 0.6398, 0.6911], ["O", 0.2282, 0.995, 0.8201], ["O", 0.266, 0.2492, 0.9368], ["O", 0.8698, 0.4979, 0.9684], ["La", 0.659, 0.1548, 0.8776], ["O", 0.6837, 0.3401, 0.524], ["La", 0.9657, 0.3572, 0.0636], ["O", 0.7292, 0.8139, 0.5749], ["O", 0.7249, 0.1291, 0.3599], ["O", 0.0071, 0.3561, 0.5043], ["O", 0.4351, 0.1233, 0.2708], ["Dy", 0.4303, 0.3353, 0.9392], ["O", 0.2022, 0.5442, 0.6066], ["O", 0.8626, 0.3684, 0.2598], ["O", 0.3467, 0.0808, 0.5253], ["O", 0.6063, 0.5692, 0.5622], ["O", 0.4011, 0.3279, 0.5154], ["O", 0.379, 0.4633, 0.8076], ["O", 0.8923, 0.8806, 0.2459], ["La", 0.8994, 0.7956, 0.4542], ["O", 0.0553, 0.5869, 0.3742], ["O", 0.0149, 0.3137, 0.8656], ["O", 0.5283, 0.201, 0.0372], ["O", 0.036, 0.9529, 0.0216], ["O", 0.6754, 0.74, 0.3465]]}, "run_times": ["r²SCAN and HSE06 on the channel's crystal in our DFT code (8 atoms): 8 s on 16 vCPUs (Intel Xeon).", "melt, quench and vibrations of the glass with PET-MAD, 6 runs (90 atoms): 1,246 to 1,771 s each on 4 vCPUs (AMD EPYC).", "r²SCAN relaxation of the glass in our DFT code, 6 runs (90 atoms): 284 to 1,079 s each on 16 vCPUs (Intel Xeon).", "levels of the glass in our DFT code, once with HSE06 and twice with dielectric-dependent PBE0, 6 runs (90 atoms): 351 to 621 s each on 16 vCPUs (Intel Xeon).", "melt and quench of the insulator on the channel with PET-MAD, 10 runs (265 atoms): 593 to 5,757 s each on 16 vCPUs (AMD EPYC, Intel Xeon).", "r²SCAN relaxation of the stack in our DFT code, 10 runs (361 atoms): 213 to 1,081 s each on 16 vCPUs (Intel Xeon)."]}